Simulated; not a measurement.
{"what": "The passage of one N atom through graphene with a four-atom hole (one C and its three neighbours).", "series": ["Non-metal atoms through graphene with a four-atom hole (one C and its three neighbours) (the atom changes)", "N atoms through openings in graphene (the opening changes)"], "method": "Plane-wave PAW DFT in VASP 6.6.1, with Gaussian smearing of 0.05 eV, and a correction of the energy for the cell's dipole. Structures, and every value that names no other method, are from r²SCAN+rVV10 on a shifted 2×2 k-mesh, at its own lattice constant. Structures, paths and vibrations are on quicker settings (450 eV, coarser grids and softer datasets), and the values under energies are single points at 500 eV. At each minimum and top the next lower total moment was tried too. So was the next higher, if the free guest and the empty sheet have that much, if moments were opposed, or if the gap for turning a spin was under 1.2 eV. Where a low-lying state had two or more unpaired electrons on separate atoms, one start with those opposed was tried as well. The values of HSE06+D3(BJ), rev-vdW-DF2, RPBE+D3(0) are single points at those structures, from r²SCAN+rVV10's lowest spin state and any of another total within 0.4 eV, and not their own minima or saddles. D3 is added by the library dftd3, with no three-body term. Each value under energies includes the change that r²SCAN+rVV10 gave on a shifted 4×4 k-mesh. The periodic cell is neutral, with one guest, and the sheet free-standing, with no substrate or field. Spin is collinear, with no spin–orbit coupling. Energies are static, with no zero-point or thermal terms, except where they say so.", "search": "The learned potential PET-MAD-S 1.6 proposed the structures: it dropped the atom on up to ten spots of each face (or of one, where they're alike) and put it at 16 random places in the sheet, all within 3.1 Å of the defect's middle. The minima and tops given here were then relaxed in r²SCAN+rVV10, with every atom free and the cell fixed, by our own optimiser. A hop's images were roughly relaxed across it, each with a spring to its proposed place, and its saddle was then converged with no spring. A saddle's order was tested only in the guest's own vibrations. The atom was also dropped into the widest channel in r²SCAN+rVV10 itself, and straight over the potential's best landing if that lay within the sheet and no other drop had reached it. The path is the lowest over all those hops, which may be joined through copies by symmetry. Hops that looked far lower than the highest weren't climbed. No path was tried on which the atom stays behind in place of one of the sheet's, or carries one away, so a lower route may exist.", "lab_check": "This kind missed its only measured barrier: r²SCAN+rVV10 gives 4.2 eV for H through flat graphene, four times the 1.0 eV that one lab infers for it (Sun et al., arXiv:1912.09220), perhaps of another process. H's binding to graphene is within 3% of a value inferred from its lifetime on graphite, and Si's bond in graphene's vacancy within 4% of its imaged length. Six of seven observed sites or moments are right. The exception is H on h-BN, which is seen on B in a thin film, and here rests unbonded. Nothing is checked for the chalcogenides, or for a barrier at a defect.", "known_errors": "The search can miss a lower path or minimum. Two random cases that were searched again, harder and from another seed, gave the same within 1 meV, which is too few to say how often. The cell's size is still untested for atoms. The other functionals are at the main one's lattice constant, so part of their spread is strain. In graphene and h-BN, RPBE gains about 0.8 eV for each Å by which the sheet's bonds lengthen in all, which can be most of a low barrier, and rev-vdW-DF2 a third of that. ", "definitions": "A minimum counts if the guest has pulled none of the sheet's atoms from its place and lies within 3.9 Å of the defect's axis, or else only where no other was found. A landing is the lowest such one that an atom dropped from that side relaxed into, which can lie within the sheet, or any lower one on the paths at over 0.5 Å from the middle on that side, if the way from there has the same top. A barrier is the path's top over that landing, so it leaves out the energy to get away again afterwards. The binding energy is the free atom's and the empty sheet's, less that of the deepest minimum that counts, which needn't lie on the path. A height is over the sheet's middle plane, as that lies about the atom. ", "empty_sheet": {"cell": "C68", "lattice_constant_A": 2.456, "faces_are_alike": true, "widest_straight_channel_radius_to_the_nuclei_A": 2.25, "buckling_A": 0.0, "cell_moment_muB": {"r²SCAN+rVV10": 1.0, "HSE06+D3(BJ)": 1.0, "rev-vdW-DF2": 0.01, "RPBE+D3(0)": 0.01}, "about_the_moments": "On the finer k-mesh r²SCAN+rVV10 gives the cell 1.22 μB, so these moments come partly from the coarser one.", "about": "It was relaxed from the lowest form that an earlier search, in our DFT code, had found from starts near the plain cut. One whose atoms have hopped to other sites could be lower.", "largest_move_as_the_opening_relaxed_A": 0.43}, "free_atom_moment_muB": {"r²SCAN+rVV10": 3.0, "HSE06+D3(BJ)": 3.0, "rev-vdW-DF2": 3.0, "RPBE+D3(0)": 3.0}, "outcome": "From above the atom relaxes as far as it does from below, so no barrier was found on the way in. What holds it back is the depth of its minimum. Another drop stopped further out, at a height of 2.4 Å and 7.7 eV higher in r²SCAN+rVV10, and the hop in from there wasn't climbed. In r²SCAN+rVV10 the opening holds the atom 7.5 eV more tightly than the perfect sheet's face does, so getting away costs more than passing.", "energies": {"barrier_from_above_eV": {"r²SCAN+rVV10": 0.0}, "binding_energy_eV": {"r²SCAN+rVV10": 7.93, "HSE06+D3(BJ)": 8.21, "rev-vdW-DF2": 7.95, "RPBE+D3(0)": 7.44}, "deepest_minimum_over_half_a_molecule_of_N₂_eV": {"r²SCAN+rVV10": -3.15, "HSE06+D3(BJ)": -3.34, "rev-vdW-DF2": -2.84, "RPBE+D3(0)": -2.41}, "deepest_minimum_over_an_adatom_on_the_perfect_sheet_eV": {"r²SCAN+rVV10": -7.47, "HSE06+D3(BJ)": -7.8, "rev-vdW-DF2": -7.17, "RPBE+D3(0)": -6.79}}, "agreement": {"binding_energy": "The 4 functionals span 0.77 eV (10% of r²SCAN+rVV10's value), and agree on the sign."}, "landing_from_above": {"height_A": 0.0, "nearest_neighbours_A": {"C": [1.33, 1.33]}, "moment_in_the_guest's_paw_sphere_muB": 0.0, "guest_bader_charge_e": -1.31, "largest_move_of_a_sheet_atom_A": 0.29, "sheet_bonds_opened": ["C–C from 1.74 to 2.32 Å"], "cell_moment_muB": 0}, "held_in_the_widest_channel": {"about": "In r²SCAN+rVV10 on the quicker settings, with the atom held at the height at which that is narrowest, and all else roughly relaxed on a spring. It needn't be a minimum or a saddle.", "over_the_free_atom_eV": 1.79}, "structures": {"about": "Cartesian positions in Å, from r²SCAN+rVV10, of the guest and then of 24 of the sheet's atoms about its way.", "cell": [[14.737, 0.0, 0.0], [-7.368, 12.762, 0.0], [0.0, 0.0, 14.0]], "empty": ["C -0.87 2.08 0.00", "C -2.41 4.20 0.00", "C -1.16 3.49 0.00", "C 1.37 -1.79 0.00", "C 2.45 -2.76 0.00", "C 2.23 -0.29 0.00", "C 3.61 -0.74 0.00", "C 0.87 2.08 0.00", "C 2.08 1.20 0.00", "C 0.00 4.28 0.00", "C 1.16 3.50 0.00", "C 3.71 -2.14 0.00", "C 3.50 2.02 0.00", "C 2.41 4.20 0.00", "C 3.61 3.47 0.00", "C -3.61 -0.74 0.00", "C -3.71 -2.14 0.00", "C -2.45 -2.76 0.00", "C -2.24 -0.29 0.00", "C -3.50 2.02 0.00", "C -2.09 1.21 0.00", "C -3.61 3.47 0.00", "C -1.37 -1.79 0.00", "C 0.00 -2.41 0.00"], "landing_from_above": ["N 0.00 1.39 0.00", "C -1.16 2.05 0.00", "C -2.45 4.21 0.00", "C -1.22 3.49 0.00", "C 1.39 -1.76 0.00", "C 2.46 -2.74 0.00", "C 2.35 -0.26 0.00", "C 3.68 -0.75 0.00", "C 1.16 2.04 0.00", "C 2.35 1.22 0.00", "C 0.00 4.20 0.00", "C 1.22 3.49 0.00", "C 3.74 -2.15 0.00", "C 3.62 2.02 0.00", "C 2.45 4.21 0.00", "C 3.66 3.48 0.00", "C -3.68 -0.75 0.00", "C -3.74 -2.15 0.00", "C -2.46 -2.74 0.00", "C -2.35 -0.25 0.00", "C -3.62 2.02 0.00", "C -2.36 1.23 0.00", "C -3.66 3.49 0.00", "C -1.39 -1.77 0.00", "C 0.00 -2.36 0.00"]}, "run_times": ["r²SCAN+rVV10 relaxations of the perfect sheet's unit in VASP, at eight lattice constants (2 atoms): 292 s on 8 vCPUs (AMD EPYC).", "r²SCAN+rVV10 relaxation in VASP, with any trials of other spin states, 5 runs (68 to 69 atoms): 3,625 to 14,036 s each on 16 vCPUs (AMD EPYC, Intel Xeon).", "a search for resting places and paths, by the learned potential PET-MAD-S 1.6 (69 atoms): 186 s on 8 vCPUs (AMD EPYC).", "r²SCAN+rVV10 relaxation of one image across its path, in VASP (69 atoms): 7,420 s on 16 vCPUs (AMD EPYC).", "single points in VASP, with any trials of other spin states, by r²SCAN+rVV10, rev-vdW-DF2, RPBE+D3(0), 2 runs (68 to 69 atoms): 4,026 to 9,181 s each on 16 vCPUs (AMD EPYC).", "single points in VASP, with any trials of other spin states, by r²SCAN+rVV10, HSE06+D3(BJ), 2 runs (68 to 69 atoms): 3,608 to 8,887 s each on 32 vCPUs (AMD EPYC, Intel Xeon).", "single points in VASP, with any trials of other spin states, by r²SCAN+rVV10, rev-vdW-DF2, RPBE+D3(0), 2 runs (1 to 2 atoms): 185 to 362 s each on 8 vCPUs (AMD EPYC, Intel Xeon).", "single points in VASP, with any trials of other spin states, by r²SCAN+rVV10, HSE06+D3(BJ), 2 runs (1 to 2 atoms): 123 to 265 s each on 8 vCPUs (AMD EPYC, Intel Xeon).", "single points in VASP, with any trials of other spin states, by r²SCAN+rVV10 (1 atoms): 145 s on 8 vCPUs (AMD EPYC).", "r²SCAN+rVV10 relaxation in VASP, with any trials of other spin states (2 atoms): 235 s on 8 vCPUs (AMD EPYC)."]}